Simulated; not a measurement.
{"material": "amorphous SiO₂/largely crystalline HfO₂ with an oxide layer of 50% Be and 50% P", "family": "dipole layers between amorphous silica and largely crystalline hafnia", "design": {"dopant": "Be", "codopant": "P", "share": 50}, "added_cations_1e14_per_cm2": {"Be": 3.63, "P": 3.63}, "method": "Learned potentials made this structure. NEP89 quenched the two films, and PET-MAD relaxed them, and then, with every mass set to 25 u, melted the middle of the stack at 5000 K, held it at 3200 K for 4.5 ps, cooled it to 1400 K in 9 ps and then to 100 K, and relaxed it. r²SCAN at 500 eV (PAW, Γ point, dipole correction) then relaxed it for up to 12 steps, towards 0.12 eV/Å. Atoms tagged 0 stayed where the potentials put them, and those tagged 2 moved as one body. The undoped stacks' and crystalline oxides' values were calculated beforehand in the DFT code, with the same PAW files. A threshold shift is the vacuum step of a blank, which is the same stack with a layer of HfO₂, less this stack's. In trials with P alone, no chain of bonds joined the silica to the hafnia in 3 of 16 cells. The shift of such a cell is that of two separate faces with the oxide between them, and not of a bonded gate stack.", "check_against_measurements": "This method missed its check: for six elements, differences between mean shifts were 0.32 V off, where 0.25 was allowed and predicting no change gives 0.44. That supports a large change's direction, and not its size. The other quantities are unchecked. No measured shift was compared for Be. No measured shift was compared for P.", "limits": "There is no silicon channel, gate metal or fixed charge, and the layer was put at the interface by hand. The potentials have no explicit long-range electrostatics. PET-MAD's energies favour large dipoles more than r²SCAN's do, so it probably exaggerates differences between layers. The slab's free faces can set its gap. The melt's height is fixed by an assumed volume for each oxide, which the added thickness mostly repeats.", "note": "This is one small glass. Its step scatters from glass to glass by 0.6 to 1.2 V, depending on the layer, so only the mean of many is a prediction. A state's shares are as the DFT code divides it among the atoms, and another division would give other shares.", "zero_of_the_shifts": "The blank only adds HfO₂ to HfO₂, which should shift nothing, yet its vacuum step lies 0.26 ± 0.05 V from that of the stack with no layer, for an unknown cause. So the zero of these shifts is unsure by about that much, and those from the blank were mostly more negative than the measured ones. This layer's mean shift is negative from the blank and positive from the stack with no layer, so the calculation doesn't show which way it moves a threshold.", "threshold_shift_of_all_cells_V": {"mean": -0.254, "standard_error": 0.106, "cells": 126, "mean_from_the_stack_with_no_layer": 0.026}, "r2SCAN": {"vacuum_step_hafnia_less_silica_eV": -2.381, "slab_gap_eV": 3.118, "highest_filled_state_shares": {"Si": 0.03, "O": 0.94, "Hf": 0.0, "Be": 0.03, "P": 0.0}, "lowest_empty_state_shares": {"Si": 0.0, "O": 0.4, "Hf": 0.6, "Be": 0.0, "P": 0.0}, "threshold_shift_V": 0.468, "largest_force_left_eV_per_angstrom": 0.06, "dopants": {"Be": {"effective_coordination_number": 3.07, "oxygen_bond_angstrom": 1.56, "share_of_its_oxygens_on_Si": 0.23, "share_of_its_oxygens_on_Hf": 0.31}, "P": {"effective_coordination_number": 3.92, "oxygen_bond_angstrom": 1.533, "share_of_its_oxygens_on_Si": 0.13, "share_of_its_oxygens_on_Hf": 0.4}}, "Si_O_Si_bridges": 45, "oxygens_on_one_Si": 6, "O_O_bonds": 0}, "structure_from_the_learned_potentials": {"cell_angstrom": [10.5, 10.5, 29.0], "elements": "Si Si O O O O Si Si O Si Si Si O O Si O O O O O Si Si Si O Si Si O O Si Si O Si O O O O O Si Si O O O O O O O O O O O Si O Si O O O Si O O O Si O O O O O O O O Si Si O O O O O O O O Hf Hf O Hf Hf O O Hf O O Hf Hf O O O Hf O O O O O O O Hf O O Hf Hf Hf Hf O O Hf Hf O O O Hf Hf O O O O O O Hf O O Hf Hf O O O O Hf O O Hf O O O Hf O Hf O O O Be O O O O O O Be P O O O Be O P Be O P P O", "tags": "0101000101110111110101010110000011101111000110111011010110100001100110101222221122222221122112121212111111122221122122211121221212122111112211111111111111111111111111", "positions_angstrom": [[0.085, 1.847, 6.292], [0.933, 7.932, 9.237], [5.733, 1.923, 8.955], [2.73, 3.445, 12.335], [9.48, 2.924, 5.661], [9.494, 8.159, 6.232], [8.336, 3.964, 6.288], [0.582, 1.25, 11.793], [6.788, 7.422, 6.002], [2.954, 2.5, 11.092], [6.874, 1.594, 10.058], [3.219, 0.087, 12.458], [6.843, 3.628, 5.713], [3.286, 6.68, 11.718], [4.338, 7.889, 11.353], [0.752, 5.728, 15.385], [5.713, 7.898, 12.21], [1.569, 1.73, 10.568], [8.656, 5.58, 6.183], [8.046, 6.95, 13.016], [0.212, 9.227, 6.583], [10.405, 4.07, 11.492], [4.4, 2.756, 8.56], [9.276, 4.765, 12.393], [8.275, 7.118, 6.664], [8.77, 7.182, 9.705], [1.143, 8.009, 10.873], [4.267, 8.167, 5.221], [3.259, 9.254, 5.971], [3.869, 7.798, 8.339], [1.657, 8.867, 5.86], [5.261, 3.991, 5.974], [6.679, 4.77, 12.591], [7.987, 6.071, 10.562], [9.769, 0.342, 11.465], [4.216, 2.88, 5.349], [3.485, 9.198, 11.747], [6.433, 3.15, 12.766], [7.016, 8.172, 13.176], [3.612, 3.282, 9.84], [1.594, 2.156, 5.743], [10.28, 0.24, 6.096], [2.362, 7.375, 8.767], [4.678, 7.904, 9.754], [1.641, 0.4, 12.755], [8.092, 7.309, 8.284], [7.043, 0.093, 10.667], [3.89, 1.216, 11.534], [8.337, 1.631, 9.35], [3.715, 9.208, 7.541], [7.952, 5.614, 12.132], [8.785, 8.612, 10.465], [5.203, 6.975, 5.9], [6.627, 2.663, 11.211], [8.313, 3.641, 7.868], [7.85, 9.514, 12.785], [8.402, 9.942, 11.313], [0.012, 2.103, 7.894], [10.279, 6.797, 9.212], [4.516, 6.73, 7.34], [3.172, 1.799, 6.02], [5.078, 5.465, 5.274], [3.427, 1.845, 7.631], [1.03, 5.274, 11.334], [9.935, 3.638, 9.987], [3.462, 0.288, 5.464], [4.916, 3.97, 7.586], [4.005, 10.434, 13.915], [7.516, 2.351, 13.629], [9.313, 2.744, 8.762], [1.65, 6.71, 11.764], [0.502, 9.185, 8.202], [8.678, 1.006, 15.487], [4.272, 4.314, 21.966], [1.796, 2.559, 23.724], [4.605, 6.064, 23.778], [9.854, 2.556, 23.779], [1.796, 6.061, 23.725], [3.825, 1.216, 16.017], [9.439, 2.703, 18.509], [3.162, 9.561, 22.251], [7.044, 9.562, 23.723], [5.75, 7.81, 23.353], [0.498, 4.306, 23.354], [4.272, 0.812, 21.967], [1.744, 7.811, 21.766], [0.497, 7.807, 23.353], [5.245, 0.779, 18.485], [6.096, 0.549, 15.242], [0.5, 0.807, 23.354], [8.413, 9.56, 22.251], [8.229, 6.067, 20.096], [8.146, 4.269, 18.179], [9.524, 0.808, 21.966], [1.822, 4.177, 16.081], [6.995, 7.807, 21.766], [5.26, 4.23, 18.225], [1.796, 9.559, 23.724], [0.327, 9.572, 19.564], [7.046, 6.062, 23.726], [0.159, 4.288, 17.888], [2.803, 9.588, 20.135], [6.721, 4.338, 19.665], [5.694, 2.616, 20.109], [2.977, 2.699, 20.12], [1.481, 7.895, 19.492], [1.573, 4.358, 19.627], [3.161, 6.063, 22.252], [5.747, 0.81, 23.354], [4.604, 9.56, 23.778], [7.042, 2.559, 23.723], [4.303, 2.514, 18.639], [6.932, 7.709, 19.646], [9.855, 6.058, 23.776], [1.744, 4.31, 21.768], [5.661, 6.065, 19.892], [8.411, 2.557, 22.252], [8.412, 6.058, 22.251], [4.602, 2.563, 23.779], [7.674, 9.57, 20.029], [2.778, 7.725, 17.925], [4.989, 6.399, 16.535], [9.522, 4.306, 21.967], [8.198, 2.499, 20.102], [3.162, 2.562, 22.251], [6.994, 0.809, 21.767], [0.448, 2.518, 19.783], [5.747, 4.311, 23.355], [9.414, 5.974, 18.399], [6.992, 4.312, 21.768], [5.396, 8.135, 18.486], [1.745, 0.812, 21.766], [9.523, 7.809, 21.964], [6.148, 7.872, 16.567], [7.93, 1.168, 17.875], [2.904, 6.015, 20.039], [6.81, 0.883, 19.647], [2.77, 4.408, 17.885], [4.273, 7.812, 21.965], [9.854, 9.558, 23.778], [1.489, 0.578, 19.755], [0.387, 6.035, 19.816], [4.239, 6.194, 18.393], [0.03, 7.546, 17.832], [1.076, 7.053, 13.272], [1.533, 2.106, 15.855], [9.987, 8.392, 16.674], [2.478, 1.325, 18.019], [1.93, 10.037, 16.342], [10.24, 1.091, 17.459], [2.375, 7.667, 15.301], [8.891, 9.474, 16.956], [7.739, 7.161, 17.773], [7.402, 1.308, 14.644], [4.685, 0.082, 15.275], [6.632, 8.265, 14.72], [0.128, 2.7, 12.371], [10.374, 8.047, 15.228], [3.682, 3.631, 13.513], [5.016, 2.961, 13.434], [8.939, 0.476, 16.862], [2.834, 8.561, 16.511], [4.472, 9.29, 16.099], [1.037, 7.149, 14.814], [2.303, 0.978, 16.513], [3.171, 4.238, 14.852]]}, "structure_after_r2SCAN": {"cell_angstrom": [10.5, 10.5, 29.0], "elements": "Si Si O O O O Si Si O Si Si Si O O Si O O O O O Si Si Si O Si Si O O Si Si O Si O O O O O Si Si O O O O O O O O O O O Si O Si O O O Si O O O Si O O O O O O O O Si Si O O O O O O O O Hf Hf O Hf Hf O O Hf O O Hf Hf O O O Hf O O O O O O O Hf O O Hf Hf Hf Hf O O Hf Hf O O O Hf Hf O O O O O O Hf O O Hf Hf O O O O Hf O O Hf O O O Hf O Hf O O O Be O O O O O O Be P O O O Be O P Be O P P O", "tags": "0101000101110111110101010110000011101111000110111011010110100001100110101222221122222221122112121212111111122221122122211121221212122111112211111111111111111111111111", "positions_angstrom": [[0.085, 1.847, 6.292], [0.934, 7.936, 9.223], [5.733, 1.923, 8.955], [2.681, 3.445, 12.309], [9.48, 2.924, 5.661], [9.494, 8.159, 6.232], [8.336, 3.964, 6.288], [0.56, 1.249, 11.772], [6.788, 7.422, 6.002], [2.923, 2.506, 11.063], [6.858, 1.604, 10.069], [3.199, 0.101, 12.42], [6.843, 3.628, 5.713], [3.258, 6.688, 11.731], [4.324, 7.88, 11.349], [0.666, 5.88, 15.397], [5.706, 7.868, 12.192], [1.545, 1.725, 10.547], [8.656, 5.58, 6.183], [8.019, 6.939, 13.067], [0.212, 9.227, 6.583], [10.38, 4.08, 11.486], [4.4, 2.756, 8.56], [9.248, 4.752, 12.412], [8.275, 7.118, 6.664], [8.778, 7.19, 9.697], [1.136, 8.034, 10.86], [4.267, 8.167, 5.221], [3.259, 9.254, 5.971], [3.869, 7.798, 8.339], [1.657, 8.867, 5.86], [5.261, 3.991, 5.974], [6.637, 4.805, 12.549], [8.006, 6.093, 10.58], [9.752, 0.336, 11.464], [4.216, 2.88, 5.349], [3.492, 9.202, 11.749], [6.37, 3.196, 12.76], [6.991, 8.173, 13.16], [3.6, 3.294, 9.83], [1.594, 2.156, 5.743], [10.28, 0.24, 6.096], [2.362, 7.375, 8.767], [4.67, 7.898, 9.757], [1.624, 0.401, 12.734], [8.092, 7.309, 8.284], [7.032, 0.099, 10.67], [3.87, 1.231, 11.503], [8.335, 1.657, 9.393], [3.715, 9.208, 7.541], [7.942, 5.626, 12.139], [8.784, 8.621, 10.451], [5.203, 6.975, 5.9], [6.567, 2.657, 11.228], [8.313, 3.641, 7.868], [7.84, 9.501, 12.772], [8.389, 9.94, 11.302], [0.012, 2.103, 7.894], [10.285, 6.796, 9.21], [4.516, 6.73, 7.34], [3.172, 1.799, 6.02], [5.078, 5.465, 5.274], [3.427, 1.845, 7.631], [0.992, 5.299, 11.359], [9.934, 3.661, 9.976], [3.462, 0.288, 5.464], [4.916, 3.97, 7.586], [3.995, 10.511, 13.878], [7.452, 2.426, 13.646], [9.313, 2.744, 8.762], [1.623, 6.737, 11.753], [0.502, 9.185, 8.202], [8.616, 1.18, 15.515], [4.058, 4.507, 21.937], [1.581, 2.752, 23.694], [4.39, 6.257, 23.748], [9.64, 2.749, 23.749], [1.582, 6.254, 23.695], [3.705, 1.325, 15.952], [9.287, 2.888, 18.49], [2.948, 9.754, 22.221], [6.83, 9.755, 23.693], [5.535, 8.003, 23.323], [0.284, 4.499, 23.324], [4.058, 1.005, 21.937], [1.53, 8.004, 21.736], [0.283, 8.0, 23.323], [5.112, 0.99, 18.434], [6.026, 0.647, 15.278], [0.286, 1.0, 23.324], [8.198, 9.752, 22.221], [8.061, 6.258, 20.071], [7.996, 4.451, 18.161], [9.31, 1.001, 21.936], [1.699, 4.291, 16.035], [6.78, 8.0, 21.736], [5.118, 4.412, 18.209], [1.581, 9.752, 23.694], [0.152, 9.746, 19.534], [6.832, 6.255, 23.696], [0.015, 4.457, 17.875], [2.62, 9.783, 20.1], [6.56, 4.525, 19.631], [5.517, 2.805, 20.097], [2.789, 2.88, 20.093], [1.307, 8.068, 19.453], [1.404, 4.536, 19.587], [2.947, 6.256, 22.222], [5.533, 1.003, 23.324], [4.39, 9.753, 23.748], [6.828, 2.752, 23.693], [4.148, 2.713, 18.631], [6.769, 7.893, 19.602], [9.641, 6.25, 23.746], [1.53, 4.503, 21.738], [5.497, 6.256, 19.87], [8.197, 2.75, 22.222], [8.198, 6.251, 22.221], [4.388, 2.756, 23.749], [7.492, 9.758, 20.018], [2.632, 7.895, 17.911], [4.837, 6.521, 16.52], [9.308, 4.499, 21.937], [8.015, 2.697, 20.068], [2.948, 2.755, 22.221], [6.78, 1.002, 21.737], [0.264, 2.704, 19.782], [5.533, 4.504, 23.325], [9.262, 6.151, 18.366], [6.778, 4.504, 21.738], [5.252, 8.315, 18.436], [1.53, 1.005, 21.736], [9.309, 8.002, 21.934], [6.003, 7.984, 16.518], [7.83, 1.292, 17.879], [2.726, 6.193, 20.013], [6.651, 1.074, 19.616], [2.63, 4.554, 17.851], [4.059, 8.005, 21.935], [9.64, 9.75, 23.748], [1.306, 0.76, 19.704], [0.208, 6.213, 19.798], [4.086, 6.373, 18.373], [-0.099, 7.704, 17.79], [1.04, 7.121, 13.256], [1.41, 2.215, 15.816], [9.908, 8.546, 16.606], [2.37, 1.485, 17.983], [1.815, 10.165, 16.352], [10.15, 1.251, 17.503], [2.299, 7.808, 15.28], [8.833, 9.626, 16.937], [7.593, 7.33, 17.743], [7.322, 1.408, 14.675], [4.607, 0.196, 15.255], [6.549, 8.329, 14.69], [0.094, 2.694, 12.348], [10.308, 8.197, 15.167], [3.608, 3.686, 13.488], [4.958, 3.049, 13.459], [8.867, 0.625, 16.88], [2.711, 8.713, 16.492], [4.366, 9.416, 16.086], [0.969, 7.281, 14.784], [2.197, 1.108, 16.482], [3.044, 4.32, 14.81]]}, "run_times": ["melt and quench of 2 cells with the learned potential PET-MAD, 64 runs (166 atoms): 2,256 to 5,092 s each on 4 vCPUs (AMD EPYC, Intel Xeon).", "r²SCAN relaxation, 126 runs (166 atoms): 120 to 810 s each on 16 vCPUs (AMD EPYC, Intel Xeon).", "HSE06 single point, 4 runs (166 atoms): 592 to 668 s each on 16 vCPUs (AMD EPYC, Intel Xeon)."]}